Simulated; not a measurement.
{"formula": "Rb2MoCl2F4", "space_group": "C2/m", "property": "relaxed structure and formation energy", "method": {"name": "r²SCAN+U (U = 2.7 eV on Mo)", "program": "dft", "known_error": "On oxides and halides with a U in our tests, it missed measured formation enthalpies by 0.03 eV per atom and volumes by 1% on average. Its competing phases and elements may have used any of our builds. Put on one zero, their energies agreed within 0.13 meV per atom in nine of ten, but about one magnetic run in fifty ended in another state."}, "notes": ["The hull is built from a list of measured and predicted phases of these elements, in the same method. Most of those were relaxed by a learned potential and then loosely by DFT, which in a few left the potential's cell as it was.", "The energies of the metals with a U, and of O₂, F₂ and Cl₂, each have a shift that is fitted to measured formation enthalpies.", "In our tests on fluorides of Cr and Co, the method favoured the metal's higher valence by about 0.2 eV per metal atom, which bears on the energy above the hull.", "The formation energy is relative to bcc Rb, Mo's fitted energy, Cl₂'s fitted energy and F₂'s fitted energy.", "Our list of phases has no other structure of this formula, so none was compared.", "Its gap is called direct or indirect in the zone of the magnetic cell, which is twice as large as the crystal's primitive cell and folds its bands.", "The gap in r²SCAN+U may be too narrow, but a U on Mo or W can also open a gap in a crystal that is really a metal.", "r²SCAN+U can choose the wrong magnetic order, or give one to a crystal that really has none."], "caution": "Some of these results are doubtful; see the notes after them.", "values": {"formation_energy_eV_per_atom": -2.566, "energy_above_hull_meV_per_atom": 0, "band_gap_eV": 2.28, "gap_is_direct": true, "least_direct_gap_eV": 2.28, "density_g_per_cm3": 3.51, "volume_Å3_per_atom": 21.75, "magnetic_order": "antiferromagnetic", "kind_of_order_is_decided_in_this_method": false, "net_moment_μB_per_formula_unit": 0.0, "dimensions_of_bonding": 3, "is_polar": false, "nearest_neighbours_Å": {"Mo–F": 1.94, "Mo–Cl": 2.46, "Rb–F": 2.92}, "neighbours": {"Rb": "4 F (2 at 2.92 and 2 at 2.94 Å) and 4 Cl (2 at 3.27, 1 at 3.35 and 1 at 3.37 Å)", "Mo": "4 F at 1.94 Å and 2 Cl at 2.46 Å [MoF₄Cl₂ octahedron]", "Cl": "1 Mo at 2.46 Å and 4 Rb (2 at 3.27, 1 at 3.35 and 1 at 3.37 Å)", "F": "1 Mo at 1.94 Å and 2 Rb at 2.92 and 2.94 Å"}, "shortest_distances_of_other_pairs_Å": {"Rb–Rb": 3.7}, "lowest_mixture_of_other_formulas": [{"formula": "Rb2MoF6", "space_group": "P-3m1", "share_of_atoms": 0.667, "formation_energy_eV_per_atom": -2.997, "structure_is_from": "our own calculations"}, {"formula": "Rb2MoCl6", "space_group": "Fm-3m", "share_of_atoms": 0.333, "formation_energy_eV_per_atom": -1.691, "structure_is_by_analogy": true}], "energy_above_that_mixture_meV_per_atom": -5}, "structure": {"cell": {"a": 12.188, "b": 6.234, "c": 5.16, "beta": 93.24}, "sites": [["Rb", "4i", 0.3597, 0, 0.3432], ["Mo", "2a", 0, 0, 0], ["Cl", "4i", 0.1828, 0, 0.8226], ["F", "8j", 0.0487, 0.2255, 0.2389]], "relaxed_in": "r²SCAN+U (U = 2.7 eV on Mo)", "before_relaxation": {"source": "a calculated one, made by putting other elements into a structure from the Materials Project or the Crystallography Open Database and relaxing it with the learned potential PET-OMat", "space_group": "C2/m", "cell": {"a": 12.51, "b": 6.259, "c": 5.396, "beta": 93.49}, "sites": [["Rb", "4i", 0.358, 0, 0.357], ["Mo", "2a", 0, 0, 0], ["Cl", "4i", 0.1815, 0, 0.8405], ["F", "8j", 0.0449, 0.2276, 0.2368]]}}, "notes_on_the_results": {"notes": ["DFT reaches this structure both by itself and after a learned potential has taken the relaxation's first steps. No distortion of lower symmetry was looked for, except any that an order of spins or orbitals brings, so the crystal may be unstable against one.", "The lowest orders that were compared lie within 1 meV per magnetic atom of each other, so in this method the crystal would order only below about 10 K, if at all, unless other pairs of spins couple more strongly.", "The magnetic order is undecided, since the lowest states are too close to rank with confidence.", "The gap depends on the order: in r²SCAN+U and on the same k-points, another state, with a net moment of 2.0 μB per formula unit, has a gap that is 0.12 eV narrower.", "Occupations of the d shells' natural orbitals, out of 1 for each spin, with U = 2.7 eV on Mo: Mo, majority 0.98 × 2, 0.34, 0.31, 0.23 and minority 0.31, 0.28, 0.19, 0.15, 0.14.", "The electrons with a U may settle in several states, and this is the lowest that a search found in this cell."]}, "run_times": {"relaxation_and_ground_state": ["The learned potential PET-MAD, first guess at the structure, which DFT may not use (9 atoms): 15 s on 4 vCPUs (AMD EPYC).", "r²SCAN+U single point, 13 runs: from 7 s (9 atoms, 48 k-points, light settings) to 19 s (18 atoms, 18 k-points, spin-polarised, light settings) on 4 vCPUs (Intel Xeon), summing to 3.0 min.", "r²SCAN+U single point, 4 runs (spin-polarised): from 8 s (18 atoms, 30 k-points, light settings) to 15 s (9 atoms, 192 k-points) on 16 vCPUs, summing to 42 s.", "r²SCAN+U search for the lowest filling of the orbitals, 3 runs (spin-polarised, light settings): from 24 s (18 atoms, 8 k-points) to 53 s (9 atoms, 18 k-points) on 4 vCPUs (Intel Xeon), summing to 2.1 min.", "r²SCAN+U relaxation, 2 runs (9 atoms, spin-polarised): 5 s (36 k-points, 5 steps) and 19 s (48 k-points, 7 steps) on 16 vCPUs (Intel Xeon).", "r²SCAN+U single point with band energies, 2 runs (18 atoms, 96 k-points, spin-polarised): 11 s (bands at 21 k-points) and 16 s (bands at 82 k-points) on 16 vCPUs (AMD EPYC).", "Together these used 46 vCPU-minutes."]}}